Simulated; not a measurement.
{"formula": "Y4C", "space_group": "P-3m1", "property": "plasma frequency and Fermi velocity", "method": {"name": "r²SCAN", "program": "The DFT code and BoltzTraP2 26.3.1", "known_error": "In our tests on 28 metals, its plasma frequencies missed the measured ones by 13% in the median and were mostly too high, most of all in the magnets Fe and FeSn, at 1.7 and 2.6 times the measured."}, "notes": ["BoltzTraP2 interpolated the bands from 518 irreducible k-points. The sums over the Fermi surface are at 300 K, without spin–orbit coupling. The plasma frequency is Drude's, unscreened. All electrons are taken to have one mean free path λ, which isn't calculated. Correlations that make electrons heavier are left out.", "These are the figures of the magnetic order that is given, and can change much with that order.", "The remaining notes are on the crystal's structure and ground state.", "r²SCAN can give a metal moments that are too large, or that the real one lacks, and can choose the wrong order."], "caution": "The crystal's structure or ground state is in some doubt; see the notes after the results.", "structure": {"cell": {"a": 3.584, "c": 12.471}, "sites": [["Y", "2d", "1/3", "2/3", 0.1079], ["Y", "2d", "1/3", "2/3", 0.3863], ["C", "1a", 0, 0, 0]], "relaxed_in": "r²SCAN", "starting_structure": "a calculated one from the Alexandria database"}, "values": {"plasma_frequency_eV": 1.95, "rms_fermi_velocity_1e5_m_per_s": 2.54, "resistivity_times_mean_free_path_1e-16_ohm_m2": 33.7, "lowest_plasma_frequency_eV": 0.54, "highest_plasma_frequency_eV": 2.36, "resistivity_times_mean_free_path_along_best_axis_1e-16_ohm_m2": 23.2, "resistivity_times_mean_free_path_along_worst_axis_1e-16_ohm_m2": 366, "spin_polarisation_of_current_percent": 16}, "ground_state": {"method": "r²SCAN", "program": "dft", "energy_above_hull_meV_per_atom": 86, "magnetic_order": "ferromagnetic", "kind_of_order_is_decided_in_this_method": false}, "notes_on_the_results": {"notes": ["The plasma frequency is 2.36 eV in the ab plane and 0.54 along c, with a root mean square of 1.95.", "The resistivity times λ is 23.2 × 10⁻¹⁶ Ω m² in the ab plane and 366 along c, with a harmonic mean of 33.7.", "The mean plasma frequency is 1.49 eV for the majority spin and 1.26 eV for the minority spin, which add in squares. In these sums the two spins have 0.33 and 0.30 states per eV and atom, with root-mean-square velocities of 2.66 and 2.39 × 10⁵ m/s. With one relaxation time, the current's spin polarisation is 16%, in favour of the majority spin.", "The remaining notes are on the crystal's structure and ground state.", "The magnetic order is undecided, since the lowest states are too close to rank with confidence."]}, "run_times": {"this_property": ["r²SCAN single point with band energies, 5 runs (5 atoms, 1,536 k-points, spin-polarised): from 15 s (bands at 182 k-points) to 25 s (bands at 518 k-points) on 16 vCPUs (AMD EPYC), summing to 1.7 min.", "BoltzTraP2, band interpolation and Boltzmann transport, 3 runs (5 atoms, 9 bands): from 4 s (77 irreducible k-points) to 5 s (518 irreducible k-points) on 4 vCPUs (Intel Xeon), summing to 13 s.", "Together these used 28 vCPU-minutes."]}}